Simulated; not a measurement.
{"material": "amorphous Ge₂₇S₅₉Se₁₄", "family": "selector and phase-change alloys", "design": {"base": "S", "second": "Se", "second_percent": 14, "third": "Ge", "third_percent": 27, "fourth": null, "fourth_percent": 0}, "nominal_atomic_percent": {"Ge": 27.0, "S": 59.0, "Se": 14.0}, "method": "One cell of this glass, which learned potentials quenched from the melt and DFT then relaxed. One cell's values scatter about the glass's. The melts were cooled under a load, which was chosen to bring six trial glasses near their measured densities. So fast a quench leaves more disorder than a real glass has, and the composition may really crystallise or unmix. VASP then calculated the cells in r²SCAN+rVV10 at one k-point, without spin. A cell counts as relaxed if no force is over 0.15 eV/Å. A learned potential proposes how the ions follow a strain or a field, and directions in which it slides are pinned. That can leave one cell's modulus a fifth too high. The moduli are Voigt's averages, an upper bound. Neighbours are counted within 0.4 Å of the sum of their covalent radii but not across four-membered rings, and their means are over the atoms. The mean bond length averages each kind of bond's median. The formation energy is from the elements' crystals and molecules, whose runs had their own cutoff and k-meshes, with no correction. The electrons' responses are plain r²SCAN's. The spectrum is of independent electrons on a finer mesh, with the empty bands raised by HSE06's shift. Tauc's line is fitted where α is 100,000 to 400,000 per cm. The index is at 1550 nm, from that spectrum alone. The index leaves out the defects' absorption, below the Tauc gap or under 0.25 eV in r²SCAN. A nearly gapless cell's index can be a fifth from the others'.", "check_against_measurements": {"summary": "Against measurements on chalcogenide films and glasses, this method's mean error, and its root-mean-square error in a change, were: density 3% low and 4% (32 cases, and 1 with no value); Young's modulus 14% low and 20% (32 cases); index 7% high and 11% (18 cases); dielectric constant κ 4% high and 24% (8 cases, and 2 with no value); Tauc gap 22% low and 29% (27 cases). Over amorphous materials of all sorts, they were 1% high and 2% for 50 bond lengths, and 1% high and 13% for 53 coordination numbers. Between like materials the Tauc gap did no better than predicting no change. There were too few cases to judge dielectric constant κ. No formation energy or thermal conductivity was compared.", "properties": {"density": {"bar": "met", "least_change_taken_as_resolved": "10%"}, "Young's modulus": {"bar": "missed, with an error in a change of 20%, against a bar of 13% and 44% for predicting no change", "least_change_taken_as_resolved": "22%"}, "refractive index": {"bar": "missed, with an error in a change of 11%, against a bar of 3.5% and 22% for predicting no change", "least_change_taken_as_resolved": "13%"}, "mean bond length": {"bar": "missed, with an error in a change of 2.7% among films, against a bar of 2% and 22% for predicting no change", "least_change_taken_as_resolved": "4%"}, "mean coordination number": {"bar": "missed, with an error in a change of 13% (15% among films), against a bar of 10% and 69% for predicting no change", "least_change_taken_as_resolved": "17%"}}, "failed": {"Tauc gap, between like materials": "an error in a change of 29%, against a bar of 9% and 24% for predicting no change"}}, "atoms_in_the_cell": {"Ge": 27, "S": 59, "Se": 14}, "density_g_per_cm3": 2.915, "mean_coordination": 2.54, "mean_bond_length_angstrom": 2.243, "formation_energy_ev_per_atom": -0.217, "static_dielectric_constant": 6.174, "refractive_index": 2.136, "tauc_gap_ev": 2.315, "electronic_dielectric_constant": 4.609, "hse06_gap_between_levels_at_gamma_ev": 2.588, "failures": ["It gave no elastic constants. They came out unstable, which this method's noise can cause."], "structure_from_the_learned_potential": {"cubic_cell_side_angstrom": 14.238, "positions_angstrom": {"Ge": [[6.238, 2.279, 12.245], [11.66, 13.0, 6.174], [5.174, 0.623, 4.11], [10.227, 7.272, 8.377], [4.936, 5.549, 11.812], [10.854, 4.081, 6.871], [7.247, 7.461, 9.846], [12.226, 10.577, 0.781], [1.752, 10.438, 7.754], [10.812, 0.088, 11.136], [6.012, 1.954, 9.048], [1.504, 13.297, 9.745], [13.623, 12.237, 12.222], [10.216, 0.651, 7.778], [11.821, 10.866, 3.646], [12.965, 4.458, 4.293], [13.407, 6.195, 7.216], [5.378, 6.267, 0.966], [12.316, 3.093, 12.347], [1.996, 7.503, 5.806], [2.362, 10.371, 11.096], [3.987, 10.072, 5.01], [12.352, 2.496, 1.61], [9.448, 2.13, 13.994], [2.118, 6.039, 13.942], [5.557, 12.324, 2.716], [2.665, 8.082, 2.413]], "S": [[7.15, 5.674, 2.191], [4.754, 8.287, 1.618], [4.066, 3.098, 8.63], [9.289, 13.923, 9.545], [8.307, 10.209, 11.629], [11.117, 3.292, 4.837], [6.458, 6.297, 13.239], [13.102, 1.738, 13.9], [12.126, 1.795, 10.535], [5.631, 5.936, 9.73], [0.9, 4.192, 13.545], [12.423, 0.341, 7.544], [10.636, 9.988, 5.313], [0.188, 10.238, 11.668], [13.916, 4.63, 11.909], [9.672, 5.949, 6.674], [8.59, 9.879, 13.639], [9.517, 2.754, 8.022], [9.583, 13.804, 5.932], [13.558, 1.124, 2.925], [12.414, 7.688, 8.592], [1.032, 2.218, 3.141], [9.961, 8.372, 13.892], [6.6, 9.234, 11.071], [2.44, 8.98, 9.345], [5.126, 0.388, 6.313], [12.87, 4.632, 2.073], [1.725, 0.827, 8.412], [6.536, 4.773, 5.434], [3.336, 12.207, 10.317], [9.054, 9.15, 7.909], [7.275, 8.135, 7.709], [13.436, 12.369, 0.199], [6.998, 14.0, 3.131], [13.242, 9.582, 2.52], [4.331, 3.448, 12.197], [9.29, 6.651, 10.316], [3.679, 13.392, 3.318], [1.397, 6.01, 7.383], [1.183, 7.786, 0.735], [2.579, 2.24, 9.69], [12.889, 12.679, 4.365], [7.464, 2.882, 10.501], [2.48, 10.114, 3.324], [9.727, 0.11, 13.08], [3.565, 4.971, 1.05], [5.663, 14.113, 9.737], [0.659, 13.973, 11.707], [2.041, 6.472, 3.831], [4.102, 8.146, 6.158], [10.188, 2.0, 1.864], [0.246, 11.946, 8.475], [12.789, 4.185, 7.957], [12.826, 6.546, 5.084], [11.726, 12.283, 11.061], [10.447, 11.3, 1.941], [3.546, 9.739, 12.906], [4.658, 4.01, 5.206], [11.77, 9.174, 13.323]], "Se": [[7.146, 2.54, 0.161], [3.436, 11.688, 6.644], [11.695, 10.801, 7.087], [0.441, 9.27, 6.149], [2.903, 6.745, 11.823], [6.935, 1.614, 6.883], [6.682, 6.569, 4.156], [10.245, 4.062, 12.896], [4.665, 2.817, 3.352], [0.731, 3.332, 5.022], [6.155, 10.555, 4.199], [5.631, 12.096, 0.322], [5.523, 0.034, 11.96], [3.386, 11.606, 14.101]]}}, "structure_relaxed_by_dft": {"cubic_cell_side_angstrom": 14.135, "positions_angstrom": {"Ge": [[6.196, 2.275, 12.159], [11.584, 12.864, 6.199], [5.195, 0.591, 4.076], [10.122, 7.276, 8.336], [4.849, 5.468, 11.676], [10.772, 4.065, 6.868], [7.12, 7.459, 9.767], [12.21, 10.458, 0.771], [1.779, 10.351, 7.675], [10.669, 0.068, 11.088], [5.936, 2.124, 8.96], [1.537, 13.214, 9.629], [13.539, 12.133, 12.083], [10.081, 0.626, 7.779], [11.796, 10.766, 3.65], [12.89, 4.432, 4.301], [13.311, 6.175, 7.206], [5.349, 6.213, 0.925], [12.209, 3.047, 12.288], [1.974, 7.427, 5.755], [2.35, 10.252, 11.012], [4.005, 9.96, 4.951], [12.283, 2.427, 1.656], [9.362, 2.084, 13.971], [2.067, 5.974, 13.844], [5.592, 12.187, 2.672], [2.606, 8.014, 2.378]], "S": [[7.15, 5.682, 2.152], [4.682, 8.231, 1.549], [3.978, 3.229, 8.437], [9.085, 13.839, 9.546], [8.196, 10.196, 11.551], [11.039, 3.263, 4.836], [6.411, 6.203, 13.078], [12.983, 1.659, 13.819], [11.988, 1.769, 10.468], [5.501, 5.938, 9.59], [0.886, 4.11, 13.448], [12.297, 0.297, 7.619], [10.584, 9.866, 5.294], [0.138, 10.139, 11.418], [13.831, 4.544, 11.795], [9.584, 5.93, 6.64], [8.515, 9.89, 13.552], [9.425, 2.751, 8.018], [9.495, 13.65, 5.933], [13.548, 1.074, 2.936], [12.323, 7.641, 8.613], [1.069, 2.246, 3.154], [9.861, 8.362, 13.824], [6.481, 9.222, 11.014], [2.464, 8.871, 9.251], [5.107, 0.447, 6.291], [12.82, 4.575, 2.076], [1.76, 0.809, 8.234], [6.458, 4.758, 5.362], [3.346, 12.091, 10.251], [8.951, 9.156, 7.845], [7.166, 8.148, 7.627], [13.495, 12.202, 0.177], [7.045, 13.832, 3.152], [13.206, 9.457, 2.519], [4.239, 3.355, 12.075], [9.157, 6.653, 10.277], [3.708, 13.234, 3.294], [1.403, 5.962, 7.368], [1.087, 7.706, 0.728], [2.452, 2.359, 9.428], [12.858, 12.573, 4.406], [7.4, 3.001, 10.433], [2.456, 10.047, 3.299], [9.687, 0.054, 13.085], [3.539, 4.902, 1.036], [5.307, 0.093, 9.623], [0.654, 13.899, 11.571], [2.001, 6.382, 3.782], [4.093, 8.032, 6.111], [10.11, 1.942, 1.942], [0.269, 11.881, 8.348], [12.709, 4.156, 7.954], [12.713, 6.534, 5.076], [11.597, 12.165, 10.979], [10.446, 11.244, 1.921], [3.418, 9.637, 12.904], [4.604, 4.014, 4.992], [11.684, 9.07, 13.209]], "Se": [[7.057, 2.512, 0.204], [3.483, 11.59, 6.58], [11.627, 10.654, 7.088], [0.43, 9.204, 6.08], [2.826, 6.685, 11.718], [6.929, 1.68, 6.818], [6.689, 6.579, 4.107], [10.158, 4.032, 12.893], [4.794, 2.754, 3.192], [0.724, 3.288, 5.075], [6.181, 10.387, 4.141], [5.632, 12.037, 0.279], [5.766, 14.123, 11.805], [3.36, 11.557, 14.005]]}}, "run_times": ["melt and quench on a learned NEP in LAMMPS, and an anneal on PET-MAD-S 1.6, 6 runs (100 atoms): 1,205 to 1,343 s each on 4 vCPUs (AMD EPYC).", "r²SCAN+rVV10 relaxation in VASP, 6 runs (100 atoms): 263 to 1,731 s each on 16 vCPUs (AMD EPYC, Intel Xeon).", "r²SCAN response to a field in VASP, 4 runs (100 atoms): 2,112 to 3,272 s each on 16 vCPUs (AMD EPYC).", "r²SCAN+rVV10 elastic constants in VASP, 5 runs (100 atoms): 707 to 1,557 s each on 16 vCPUs (AMD EPYC, Intel Xeon).", "HSE06 levels in VASP, 4 runs (100 atoms): 128 to 263 s each on 16 vCPUs (AMD EPYC, Intel Xeon).", "r²SCAN optical spectrum in VASP, 4 runs (100 atoms): 347 to 704 s each on 16 vCPUs (AMD EPYC, Intel Xeon).", "r²SCAN+rVV10 force constants in VASP, 3 runs (100 atoms): 536 to 786 s each on 16 vCPUs (AMD EPYC, Intel Xeon).", "r²SCAN+rVV10 elastic constants in VASP, with no result: 919 s on 16 vCPUs (AMD EPYC)."]}